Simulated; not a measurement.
{"formula": "La3MgAlS7", "space_group": "P6_3", "property": "effective masses", "method": {"name": "r²SCAN without spin–orbit coupling or phonons, as the bare bands' conductivity masses, averaged over each edge's carriers at 300 K", "program": "The DFT code and BoltzTraP2 26.3.1", "known_error": "In our tests against HSE06 with spin–orbit coupling, r²SCAN's mean masses were 8% off for the electrons of 12 semiconductors and 13% off for the holes of nine, which were mostly too light."}, "notes": ["A carrier's mass is the harmonic mean over directions.", "The distance to the next band is the least at one k-point, among the states within 0.1 eV of the edge.", "Spin–orbit coupling splits a degenerate valence top, and can make the holes' density-of-states mass lighter.", "The remaining notes are on the crystal's structure and ground state.", "The gap in r²SCAN is typically 20 to 30% too narrow, by our tests."], "structure": {"cell": {"a": 10.253, "c": 6.111}, "sites": [["La", "6c", 0.139, 0.3759, 0], ["Mg", "2a", 0, 0, 0.2898], ["Al", "2b", "1/3", "2/3", 0.4203], ["S", "2b", "1/3", "2/3", 0.7837], ["S", "6c", 0.0882, 0.234, 0.5463], ["S", "6c", 0.1032, 0.5836, 0.2743]], "relaxed_in": "r²SCAN", "starting_structure": "a calculated one from the Materials Project"}, "values": {"electron_mass_mₑ": 1.2, "electron_masses_by_direction_mₑ": {"in the ab plane": 1.2, "along c": 1.1}, "electron_density_of_states_mass_mₑ": 1.6, "effective_density_of_conduction_states_at_300_K_per_cm3": 5.2e+19, "conduction_bottom_at": "K", "distance_to_the_next_conduction_band_eV": 0.22, "hole_mass_mₑ": 1.3, "hole_masses_by_direction_mₑ": {"in the ab plane": 1.2, "along c": 1.4}, "hole_density_of_states_mass_mₑ": 1.9, "effective_density_of_valence_states_at_300_K_per_cm3": 6.4e+19, "valence_top_at": "Γ", "distance_to_the_next_valence_band_eV": 0.0}, "ground_state": {"method": "r²SCAN", "program": "dft", "energy_above_hull_meV_per_atom": 0, "magnetic_order": "none"}, "notes_on_the_results": {"notes": ["Two bands meet at the valence top."]}, "run_times": {"this_property": ["r²SCAN single point with band energies, 6 runs (24 atoms, 36 k-points): from 18 s (bands at 27 k-points) to 4.2 min (bands at 320 k-points) on 16 vCPUs, summing to 8.9 min.", "r²SCAN single point with band energies (24 atoms, 36 k-points, bands at 1 k-point): 17 s on 4 vCPUs (AMD EPYC).", "BoltzTraP2, band interpolation and Boltzmann transport (24 atoms, 9 bands, 192 irreducible k-points): 11 s on 4 vCPUs (AMD EPYC).", "Together these used 2.4 vCPU-hours."]}}